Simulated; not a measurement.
{"formula": "Cs2PtI6", "space_group": "Fm-3m", "property": "Bader charges", "method": {"name": "r²SCAN+rVV10, with Bader's analysis of the density", "program": "our DFT code", "known_error": "In our tests on over 100 crystals, our DFT code's and VASP's mean charges of an element differed by 0.01 e in the median, and by about 0.3 e at most, in perchlorates, where our DFT code's match a calculation with all the electrons."}, "notes": ["A Bader charge is not an oxidation state: in a salt it's usually smaller, and in an alloy it also counts how the atoms share the space.", "Our own script averages the atoms' charges, and gives any maximum of the density on a bond between two like atoms of a non-metal or metalloid to those atoms.", "The values leave out spin–orbit coupling."], "caution": "The crystal's structure or ground state is in some doubt; see the notes after the results.", "structure": {"cell": {"a": 11.329}, "sites": [["Cs", "8c", 0.25, 0.25, 0.25], ["Pt", "4a", 0, 0, 0], ["I", "24e", 0.2378, 0, 0]], "relaxed_in": "r²SCAN+rVV10", "starting_structure": "a measured one from the Crystallography Open Database"}, "values": {"mean_charges_e": {"Cs": 0.82, "Pt": 0.15, "I": -0.3}, "mean_basin_volumes_Å3": {"Cs": 37.9, "Pt": 18.5, "I": 44.8}}, "ground_state": {"method": "r²SCAN+rVV10", "program": "our DFT code", "energy_above_hull_meV_per_atom": 0, "magnetic_order": "none"}, "notes_on_the_results": {"notes": ["The remaining notes are on the crystal's structure and ground state.", "Learned potentials relaxed some other structures of this formula and put them higher, and DFT didn't calculate them, so one may still be lower.", "In our tests on compounds of Rh, Ir, Pd, Pt or Au with oxygen or a halogen, so narrow a gap in r²SCAN+rVV10 was typically 45 to 65% narrower than HSE06's, which may itself be too wide."]}, "run_times": {"this_property": ["Our DFT code, r²SCAN+rVV10 single point with Bader charges (9 atoms, 5×5×5 k-mesh): 24 s on 4 vCPUs (AMD EPYC)."]}}